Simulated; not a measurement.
{"formula": "TbErAg2Se4", "space_group": "Cmm2", "property": "point defect", "of": {"defect": "interstitial H"}, "method": {"name": "r²SCAN supercell at one k-point, searched from several starting structures in PBEsol, corrected for its size, and set against HSE06's band edges", "program": "VASP 6.6.1, with our DFT code for the band edges and the permittivity, and pydefect 0.10.1 for the correction", "known_error": "Hydrogen's levels were 0.07 eV from measured ones on average in eight semiconductors; formation energies were 0.5 eV off for Schottky and Frenkel pairs, nearly all in halides, and a like calculation of neutral oxygen vacancies was 0.8 eV off."}, "notes": ["Charges from +1 to −1 were calculated, in a supercell of 48 atoms whose images lie 9.6 Å apart. There, at one mean-value k-point, away from Γ, VASP relaxed 13 defect structures with PBEsol, and then, with r²SCAN, the best at each charge that the defect held. A relaxation stops, often at its first step in the second functional, once it is predicted to gain under 4 meV more in the first or 8 meV in the second, and that gain is counted. One that runs out of steps may have up to 50 meV left. The size correction (after Kumagai and Oba) uses a static permittivity of 17.3 to 17.9 by axis.", "H₂ is taken as no richer than at 1000 K and 1 bar, and all else is at 0 K.", "Only its likeliest places were calculated, so a lower one may have been missed. Only the nearest neighbours are listed, so longer bonds may be left out.", "The remaining notes are on the crystal's structure and ground state.", "Tb and Er are calculated as trivalent, with their 4f electrons held in the core, so those moments and levels are left out. Their PAW files are pslibrary's, regenerated with an added f projector that was set by agreement with VASP.", "r²SCAN puts Cu's and Ag's filled d levels too high, so such a compound's gap is typically 0.6 to 1.1 eV too narrow, and can close."], "caution": "Some of these results are doubtful; see the notes after them.", "structure": {"cell": {"a": 9.553, "b": 9.552, "c": 4.262}, "sites": [["Ag", "4c", 0.25, 0.25, 0], ["Tb", "2a", 0, 0, 0.2108], ["Er", "2b", 0, 0.5, 0.7845], ["Se", "4d", 0.204, 0, 0.7191], ["Se", "4e", 0, 0.3005, 0.2757]], "relaxed_in": "r²SCAN", "starting_structure": "a calculated one from the Open Quantum Materials Database"}, "values": {"host_band_gap_eV": 1.82, "stable_charges": [1, -1], "further_charges_may_be_stable": true, "transition_levels": [{"charges": "+1/-1", "above_valence_band_eV": 1.05, "below_conduction_band_eV": 0.77}], "formation_energy_with_fermi_level_at_valence_band_top_eV": {"+1": 1.06, "-1": 3.17}, "formation_energy_with_fermi_level_in_mid_gap_eV": 1.97, "growth_for_these_energies": {"favours_the_defect": "most", "chemical_potentials_from_elements_at_0_K_eV": {"H": -0.71}, "in_equilibrium_with": ["H₂ gas at 1000 K and 1 bar"]}}, "ground_state": {"method": "r²SCAN", "program": "our DFT code", "energy_above_hull_meV_per_atom": 0, "magnetic_order_without_4f_moments": "none"}, "notes_on_the_results": {"notes": ["Aligned by the mean electrostatic potential, HSE06's valence-band top lies 0.30 eV below r²SCAN's, and its conduction-band bottom 0.17 eV above r²SCAN's, whose gap is 1.35 eV with the supercell's settings. The 4f electrons of Tb and Er are held in the core, so any band edge, level or trapping that they would bring is left out. Unless it is said below, a deep level stays put while those edges move, so its depth changes by that edge's shift.", "The level (+1/−1) is where those two charges cross, but the charge 0 may be stable between them, since the search for a trapped electron found only one that has at most a quarter of its orbital on any one atom, and whose depth this method can't give. Such a carrier can still be a small polaron that one atom shares with its neighbours. By r²SCAN or r²SCAN+rVV10, with the self-interaction taken out, most that we examined had over two thirds of their orbital on seven atoms. The charge of −1 may not be stable at all, since the state at a charge of 0 may lie lower.", "At a charge of +1, it has 1 Se at 1.54 Å, and one Ag atom has moved 0.8 Å away from it. At a charge of −1, it has 2 Tb at 2.09 Å and 2 Se at 2.51 Å.", "These further numbers aren't settled. A state at a charge of 0 isn't counted, since a carrier might trap itself more deeply. If it is counted, then by r²SCAN's own states, at +1, 0 and −1, the metastable (+1/0) lies 0.35 eV below the conduction-band bottom. At a charge of 0 the search for a trapped electron found one that is bound by 0.44 eV, but only 20% of it lies on its leading atom. The distortion that traps the electron costs 0.95 eV, so that its light would peak at 0.43 eV."]}, "run_times": {"this_property": ["Our DFT code, r²SCAN single point (8 atoms, 48 k-points): 22 s on 4 vCPUs (Intel Xeon).", "Our DFT code, HSE06 single point with band energies (8 atoms, 105 k-points, bands at 3 k-points): 94 s on 16 vCPUs (AMD EPYC).", "Our DFT code, r²SCAN single point with band energies (8 atoms, 108 k-points, bands at 4 k-points): 29 s on 4 vCPUs (Intel Xeon).", "Our DFT code, r²SCAN DFPT Γ-point phonons, permittivity and Born charges with their ground state (8 atoms, 128 k-points, 1,024-point k-mesh for the field's response in a reduced basis): 8.3 min on 16 vCPUs (Intel Xeon).", "pydefect, finite-size charge corrections, 19 runs: 2 to 3 s each on 4 vCPUs (Intel Xeon), summing to 40 s.", "Its runs, timed or not, include those on the perfect crystal, and any on an element, but not those behind its hull of competing phases."]}}